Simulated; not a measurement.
{"formula": "Ca3Au2Zn2P4", "space_group": "P-3m1", "property": "relaxed structure and formation energy", "method": {"name": "r²SCAN", "program": "our DFT code", "known_error": "On compounds other than oxides and halides in our tests, it missed measured formation enthalpies by 0.06 eV per atom and volumes by 1.6% on average. Its competing phases and elements may have used any of our builds. Put on one zero, their energies agreed within 0.13 meV per atom in nine of ten, but about one magnetic run in fifty ended in another state."}, "notes": ["A learned potential took the relaxation's first steps, and DFT finished it. No distortion of lower symmetry was looked for, except any that an order of spins or orbitals brings, so the crystal may be unstable against one.", "The values with spin–orbit coupling rest on a further run, with no atom moved. All the others leave it out. In our tests on six compounds, our DFT code and VASP differed by 0.01 eV per atom on average in the coupling's effect on the formation energy.", "The hull is built from a list of measured and predicted phases of these elements, in the same method. Most of those were relaxed by a learned potential and then loosely by DFT, which in a few left the potential's cell as it was.", "In our tests the cohesive energies of 22 transition metals missed by 0.4 eV per atom on average, and a compound carries its elements' errors in proportion.", "A label such as Ca1 counts that element's sites, in the structure's order.", "Our list of phases has no other structure of this formula, so none was compared."], "caution": "Some of these results are doubtful; see the notes after them.", "values": {"formation_energy_eV_per_atom": -0.917, "energy_above_hull_meV_per_atom": 21, "cohesive_energy_eV_per_atom": 3.61, "band_gap_eV": 0.0, "states_at_fermi_level_per_eV_per_atom": 0.07, "unenhanced_sommerfeld_coefficient_mJ_per_K2_per_mol_of_atoms": 0.15, "density_g_per_cm3": 5.74, "volume_Å3_per_atom": 20.21, "magnetic_order": "none", "formation_energy_with_spin_orbit_eV_per_atom": -0.927, "band_gap_with_spin_orbit_eV": 0.0, "states_at_fermi_level_with_spin_orbit_per_eV_per_atom": 0.06, "dimensions_of_bonding": 3, "is_polar": false, "nearest_neighbours_Å": {"Au–P": 2.41, "Zn–P": 2.48, "Ca–P": 2.98, "Ca–Au": 3.14}, "neighbours": {"Ca1": "6 Au at 3.14 Å and 6 P at 3.15 Å [CaP₆ octahedron, angles 83 to 97°]", "Ca2": "6 P (3 at 2.98 and 3 at 3.14 Å) and 3 Au at 3.14 Å [CaP₆ octahedron, angles 84 to 94°]", "Au": "3 P at 2.41 Å and 6 Ca at 3.14 Å [AuP₃ trigonal plane]", "Zn": "4 P (1 at 2.48 and 3 at 2.50 Å) and 3 Zn at 3.02 Å [ZnP₄ tetrahedron, angles 105 to 113°]", "P1": "4 Zn (1 at 2.48 and 3 at 2.50 Å) and 3 Ca at 2.98 Å", "P2": "3 Au at 2.41 Å and 6 Ca (3 at 3.14 and 3 at 3.15 Å)"}, "shortest_distances_of_other_pairs_Å": {"Ca–Zn": 3.42}, "lowest_mixture_of_other_formulas": [{"formula": "CaAuP", "space_group": "P6_3/mmc", "share_of_atoms": 0.545, "formation_energy_eV_per_atom": -1.014, "structure_is_from": "the Materials Project"}, {"formula": "CaZn2P2", "space_group": "P-3m1", "share_of_atoms": 0.455, "formation_energy_eV_per_atom": -0.847, "structure_is_from": "the Materials Project"}], "energy_above_that_mixture_meV_per_atom": 21}, "structure": {"cell": {"a": 4.181, "c": 14.682}, "sites": [["Ca", "1a", 0, 0, 0], ["Ca", "2c", 0, 0, 0.2737], ["Au", "2d", "1/3", "2/3", 0.137], ["Zn", "2d", "1/3", "2/3", 0.5616], ["P", "2d", "1/3", "2/3", 0.393], ["P", "2d", "1/3", "2/3", 0.8627]], "relaxed_in": "r²SCAN", "before_relaxation": {"source": "a calculated one, made by putting other elements into a structure from the Materials Project or the Crystallography Open Database and relaxing it with the learned potential PET-OMat", "space_group": "P-3m1", "cell": {"a": 4.204, "c": 14.832}, "sites": [["Ca", "1a", 0, 0, 0], ["Ca", "2c", 0, 0, 0.2749], ["Au", "2d", "1/3", "2/3", 0.1363], ["Zn", "2d", "1/3", "2/3", 0.5619], ["P", "2d", "1/3", "2/3", 0.3932], ["P", "2d", "1/3", "2/3", 0.8602]]}}, "notes_on_the_results": {"notes": ["The states at the Fermi level are averaged over about 0.1 eV. Its bands overlap so little that this average may be what gives it most of them, so they and the Sommerfeld coefficient are only rough.", "Through its 6 P, Ca1 shares faces with 2 Ca, edges with 6 Ca and 6 Au, and corners with 12 Ca (Ca–P–Ca 135°) and 6 Au. Through its 6 P, Ca2 shares a face with 1 Ca, edges with 6 Ca, 3 Au and 3 Zn, and corners with 6 Ca (Ca–P–Ca 135°), 3 Au and 6 Zn. Through its 3 P, Au shares edges with 6 Ca, and corners with 6 Ca and 6 Au (Au–P–Au 120°). Through its 4 P, Zn shares edges with 3 Ca and 3 Zn, and corners with 6 Ca and 6 Zn (Zn–P–Zn 113°).", "The formation energy is relative to fcc Ca, fcc Au, hcp Zn and black P (measured enthalpies usually start from red P or else from white P, which lies higher).", "No lower state came from starting with parallel spins.", "It has no gap, as the valence and conduction bands overlap, by at least 0.11 eV.", "With spin–orbit coupling it has no gap, as the valence and conduction bands overlap by at least 0.06 eV. Without it there is none, as they overlap by at least 0.11 eV. The two overlaps come from different k-points, so a change in them needn't all be the coupling's.", "Its bands, in r²SCAN, touch or overlap only slightly, and that functional can close a real gap."]}, "run_times": {"relaxation_and_ground_state": ["Our DFT code, r²SCAN single point, 5 runs (11 atoms): from 9 s (225 k-points, light settings) to 25 s (576 k-points) on 4 vCPUs (AMD EPYC), summing to 77 s.", "Our DFT code, r²SCAN relaxation (11 atoms, 225 k-points, 5 steps): 10 s on 16 vCPUs (AMD EPYC).", "Our DFT code, r²SCAN single point with band energies, 2 runs (11 atoms, 225 k-points): 11 s (bands at 146 k-points) and 27 s (bands at 407 k-points) on 16 vCPUs (AMD EPYC).", "Our DFT code, r²SCAN single point with band energies, 2 runs (11 atoms, 225 k-points): 12 s (bands at 35 k-points) and 14 s (bands at 9 k-points) on 4 vCPUs (AMD EPYC).", "Our DFT code, r²SCAN single point with density of states (11 atoms, 98 k-points, 784-point k-mesh for the density of states): 13 s on 16 vCPUs (AMD EPYC).", "Our DFT code, r²SCAN+SOC single point with density of states (11 atoms, 98 k-points, 784-point k-mesh for the density of states): 26 s on 16 vCPUs (AMD EPYC).", "Our DFT code, r²SCAN+SOC single point with band energies (11 atoms, 98 k-points, bands at 10 k-points): 11 s on 16 vCPUs (AMD EPYC).", "Together these used 33 vCPU-minutes."]}}